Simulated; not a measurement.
{"formula": "Y5Ni2Bi", "space_group": "I4/mcm", "property": "surface energy and work function", "of": {"face": "(0 0 1)", "terminations": ["Bi, with 2 Y at 1.56 Å beneath it as cut", "2 Y, with YNi2 at 1.80 Å beneath it as cut"]}, "method": {"name": "r²SCAN on a slab", "program": "dft", "known_error": "In our r²SCAN tests, work functions were 0.2 eV too low on average and up to 0.7 (37 faces of 16 crystals), and five elements' mean surface energies within 21% of measurement; compounds' are untested."}, "notes": ["The surface stress is rough: in our test on one face of a metal, it went from 0.8 to 1.9 N/m with the mesh and the thickness.", "The cut breaks 16.8 Y–Bi (3.31 to 3.36 Å) bonds per nm², for the two new faces together.", "The slab's two sides differ, so its energy and stress are their means, and any pair of numbers is in the order of the terminations.", "The slab is bare and stoichiometric. A learned potential (PET-OMat) chose its cut and starting positions, from which r²SCAN relaxed it, with its middle held. A reconstruction may have been missed, and no other thickness was tried.", "The values leave out spin–orbit coupling."], "values": {"mean_surface_energy_J_per_m2": 0.82, "work_function_eV": [4.5, 2.94], "mean_tensile_surface_stress_averaged_over_directions_N_per_m": 0.4, "outer_atoms_move_out_from_slab_middle_A": [{"Bi": -0.1}, {"Y": -0.12}]}, "structure": {"cell": {"a": 7.719, "c": 13.444}, "sites": [["Y", "4c", 0, 0, 0], ["Y", "16l", 0.1554, 0.6554, 0.1343], ["Ni", "8h", 0.3681, 0.8681, 0], ["Bi", "4a", 0, 0, 0.25]], "relaxed_in": "r²SCAN", "starting_structure": "a calculated one from the Materials Project", "slab": {"atoms": 32, "thickness_A": 13.4, "surface_cell": {"a": 7.72, "b": 7.72, "gamma": 90.0}}}, "ground_state": {"method": "r²SCAN", "program": "dft", "energy_above_hull_meV_per_atom": 24, "magnetic_order": "none"}, "notes_on_the_results": {"notes": ["Another cut of this face gives 0.8 J/m²."]}, "run_times": {"this_property": ["The learned potential PET-OMat, first guess at the structure, which DFT may not use (16 atoms): 13 s on 4 vCPUs (AMD EPYC).", "The learned potential PET-OMat, screening and relaxations of candidate slabs, 3 runs (at most 112 atoms): from 62 s (1 face) to 4.2 min (13 faces) on 16 vCPUs, summing to 6.6 min.", "r²SCAN relaxation in a fixed cell, 7 runs (cell with vacuum): from 35 s (32 atoms, 25 k-points, 4 steps) to 3.3 min (32 atoms, 25 k-points, 11 steps) on 16 vCPUs (AMD EPYC), summing to 16 min.", "r²SCAN single point, 13 runs: from 31 s (32 atoms, 49 k-points, cell with vacuum) to 2.6 min (64 atoms, 28 k-points, cell with vacuum) on 16 vCPUs (AMD EPYC), summing to 17 min.", "Together these used 11 vCPU-hours.", "These runs were for 7 cuts of its faces together."]}}